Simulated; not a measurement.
{"formula": "In2Sn2S5", "space_group": "C2/m", "property": "effective masses", "method": {"name": "r²SCAN+rVV10 without spin–orbit coupling or phonons, as the bare bands' conductivity masses, averaged over each edge's carriers at 300 K", "program": "The DFT code and BoltzTraP2 26.3.1"}, "notes": ["The layers lie in the bc plane.", "A carrier's mass is the harmonic mean over directions.", "The distance to the next band is the least at one k-point, among the states within 0.1 eV of the edge.", "Coordinates of k are in the reciprocal axes of the conventional cell."], "caution": "Some of these results are doubtful; see the notes after them.", "values": {"electron_mass_mₑ": 0.34, "electron_masses_by_direction_mₑ": {"at 25° from [10−1]": 0.24, "along b": 0.26, "at 24° from [101]": 1.1}, "electron_mass_within_layers_mₑ": 0.3, "electron_density_of_states_mass_mₑ": 0.57, "effective_density_of_conduction_states_at_300_K_per_cm3": 1.1e+19, "conduction_bottom_at": "zone-boundary point k = (1, 0, 0)", "distance_to_the_next_conduction_band_eV": 0.46, "hole_mass_mₑ": 0.27, "hole_masses_by_direction_mₑ": {"at 14° from [10−1]": 0.14, "at 34° from the normal to the ab plane": 0.34, "along b": 1.0}, "hole_mass_within_layers_mₑ": 0.35, "hole_density_of_states_mass_mₑ": 0.37, "effective_density_of_valence_states_at_300_K_per_cm3": 5.6e+18, "valence_top_at": "Γ", "distance_to_the_next_valence_band_eV": 1.4}, "structure": {"cell": {"a": 17.061, "b": 4.065, "c": 6.538, "beta": 96.12}, "sites": [["In", "4i", 0.1412, 0, 0.8843], ["Sn", "4i", 0.441, 0, 0.672], ["S", "2a", 0, 0, 0], ["S", "4i", 0.1431, 0, 0.516], ["S", "4i", 0.3213, 0, 0.9053]], "relaxed_in": "r²SCAN+rVV10", "starting_structure": "a calculated one from the Alexandria database"}, "ground_state": {"method": "r²SCAN+rVV10", "program": "dft", "energy_above_hull_meV_per_atom": 85, "magnetic_order": "none"}, "notes_on_the_results": {"notes": ["HSE06 puts the conduction bottom at Γ, so the electrons' masses may differ from these.", "The gap of these bands, 0.30 eV, is well under HSE06's with spin–orbit coupling, 0.60, so a light band's mass is probably too light.", "The remaining notes are on the crystal's structure and ground state.", "In r²SCAN+rVV10, a gap as narrow as this crystal's is often half the real one, or less."], "on_the_method": {"known_error": "These bands' gap is far from HSE06's, which our tests don't cover, and a light band's mass can then be off by a factor of two or more."}}, "run_times": {"this_property": ["r²SCAN+rVV10 single point with band energies, 6 runs (9 atoms, 135 k-points): from 7 s (bands at 98 k-points) to 13 s (bands at 320 k-points) on 16 vCPUs (AMD EPYC), summing to 58 s.", "BoltzTraP2, band interpolation and Boltzmann transport (9 atoms, 2 bands, 614 irreducible k-points): 35 s on 4 vCPUs (AMD EPYC).", "Together these used 18 vCPU-minutes."]}}